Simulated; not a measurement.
{"formula": "CaPu2I6", "space_group": "C2/m", "property": "magnetic ground state among collinear orders", "method": {"name": "r²SCAN+rVV10", "program": "dft", "known_error": "On compounds of Ce, Yb and the actinides in our tests, it told rightly whether a magnet has a net moment or is an antiferromagnet in 29 of 41, and gave moments to 30 of 43 that have no magnetic order."}, "notes": ["The moments are spins alone, and a site's is that within a sphere whose radius is about 0.4 of its atom's shortest bond.", "A label such as I2 counts that element's sites, in the structure's order.", "The values with spin–orbit coupling rest on a further run, with no atom moved and the spins started along c. All the others leave it out. A small change in an actinide's spin doesn't show that the coupling matters little.", "The polarisation is averaged over about 0.1 eV.", "A partly filled 5f shell has several states in r²SCAN, and a calculation can end in one that is up to 0.1 eV per atom above the lowest, with another gap and another ranking of the magnetic orders. In our tests, r²SCAN's volumes for metals with moments on plutonium ran from 6% too small to 10% too large. In our tests, r²SCAN put plutonium's dihalides, Pu₂Cl₅ and Pu₂Br₅ 50 to 150 meV per atom below mixtures of the metal and the trihalide. That is doubtful, since a study of the phase diagram of Pu and PuCl₃ found no lower chloride (Los Alamos report LADC-5728).", "The moments on plutonium are the spins alone, without the orbital moment, which opposes the spin and is usually as large or larger. The real moments on plutonium, and their order, may be quite different, and in many such metals they vanish. With five 5f electrons plutonium's real moment is about 1 μB at most, and with six it is zero, so a larger spin here doesn't mean a larger real moment.", "DFT can miss strong correlation in the 5f bands of plutonium, so the real states at the Fermi level may be quite different.", "Without a U, r²SCAN+rVV10 can turn an insulating oxide or halide with moments into a metal.", "r²SCAN+rVV10 can give a metal moments that are too large, or that the real one lacks, and can choose the wrong order."], "caution": "Some of these results are doubtful; see the notes after them.", "structure": {"cell": {"a": 16.273, "b": 4.402, "c": 10.472, "beta": 103.12}, "sites": [["Ca", "2a", 0, 0, 0], ["Pu", "4i", 0.3313, 0, 0.662], ["I", "4i", 0.0227, 0, 0.3051], ["I", "4i", 0.3122, 0, 0.3531], ["I", "4i", 0.3608, 0, 0.9766]], "relaxed_in": "r²SCAN+rVV10", "starting_structure": "a calculated one from the Alexandria database"}, "values": {"magnetic_order": "ferrimagnetic", "kind_of_order_is_decided_in_this_method": false, "net_moment_μB_per_formula_unit": 0.02, "magnetisation_T": 0.001, "site_moments_μB": {"Pu": [5.53, -5.53], "I2": [0.04, -0.04]}, "spin_polarisation_at_fermi_level_percent": 2, "with_spin_orbit": {"sizes_of_spin_moments_μB": {"Pu": 5.34}}, "without_it_on_the_same_k_points": {"sizes_of_spin_moments_μB": {"Pu": 5.53}}, "list_of_orders": [{"order": "the ground state's order (spins opposed in none of the Pu–Pu pairs at 4.36 Å, none at 4.43 Å, all at 7.07 Å and none at 7.91 Å)", "energy_meV_per_magnetic_atom": -3.9}, {"order": "parallel spins", "energy_meV_per_magnetic_atom": 0}, {"order": "spins opposed in none of the Pu–Pu pairs at 4.36 Å, none at 4.43 Å, all at 7.07 Å and all at 7.91 Å", "energy_meV_per_magnetic_atom": 1.2}, {"order": "spins opposed in none of the Pu–Pu pairs at 4.36 Å, none at 4.43 Å, none at 7.07 Å and all at 7.91 Å", "energy_meV_per_magnetic_atom": 1.8}, {"order": "spins opposed in all of the Pu–Pu pairs at 4.36 Å, half at 4.43 Å, all at 7.07 Å and all at 7.91 Å", "energy_meV_per_magnetic_atom": 65}]}, "ground_state": {"method": "r²SCAN+rVV10", "program": "dft", "energy_above_hull_meV_per_atom": 33}, "notes_on_the_results": {"notes": ["Another order lies about as low in the rougher runs, and the net moment is small, so the kind of order isn't decided.", "By their coarse meshes of k-points, the list's energies can be several meV off.", "Its opposed Pu moments are equal, as in an antiferromagnet, and it counts as ferrimagnetic only because the cell that was calculated lacks the symmetry that relates their sites in the structure that is given. Spins are parallel out to 4.40 Å, and opposed in all of the Pu–Pu pairs at 7.08 Å and in none at 7.62 Å.", "This is the lowest state found from 18 collinear starts. The list's distances and energies, per Pu, are from rougher runs with fewer k-points, on the structure relaxed from parallel spins. With the two compared states relaxed and with the full k-points, this state lies 5.3 meV per Pu below parallel spins. The list leaves out further states, from +8.6 up.", "In its magnetic order, a distortion shifts atoms by up to 0.02 Å, which is averaged out in the structure that is given.", "Spin–orbit coupling takes the ground state's density of states at the Fermi level from 0.21 to 0.56 per eV per atom. So large a change may come from a sharp peak, and is then unreliable."]}}